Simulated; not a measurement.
{"material": "amorphous Si₇₂H₂₂N₆ at 1.981 g/cm³", "nominal_atomic_percent": {"H": 22.0, "N": 6.0, "Si": 72.0}, "how_its_cells_were_made": "Learned potentials (NEPs) cooled 6 melts of about 118 atoms (starting temperature 2100 to 2300 K) at 4.7 to 20 K/ps, at the stated density. Of several coolings of each, the amorphous one of lowest energy was annealed by the learned potential PET-MAD. The amorphous ones were 6 from NEP89. VASP, in r²SCAN+rVV10 without spin, then relaxed each glass's atoms at 0 K. Springs hindered gas molecules from forming while it was hot. The density is an input. So fast a quench leaves far more dangling bonds than a real film has, and the composition may really crystallise or unmix.", "cells": 6, "density": {"method": "It's an input.", "g_per_cm3": 1.98}, "pressure": {"method": "The static pressure at that density, in r²SCAN+rVV10 by our DFT code.", "known_error": "It was within 1.5 GPa of VASP's in 19 films. It depends on the quench, and isn't a prediction of a deposited film's stress.", "gpa": -0.1}, "thermal_conductivity": {"method": "Calculated by the harmonic theory of Allen and Feldman, in r²SCAN+rVV10 without spin, by our plane-wave PAW DFT code. That relaxed each cell's atoms again at its volume, to 0.003 eV/Å, and found its force constants by perturbation theory, at 500 eV and the k-point (¼, ¼, ¼). They were interpolated to 4×4×4 wavevectors, with the long-ranged forces of the Born charges. Those forces are left out in cells 1, 2, 4 and 5, where the filled and empty levels at that k-point, which may be a defect's, lie within 0.5 eV, and the levels there are smeared by 0.05 eV. A mode's diffusivity sums its couplings to the others by the heat flux, and we gave that sum's delta function a Gaussian's standard deviation of 1.1 meV, which is four spacings of the lower half of the modes. The modes have Bose–Einstein statistics, and the structure is frozen at every temperature. Anharmonicity, the long free paths of sound waves, any electrons' heat and a film's interfaces are left out.", "known_error": "It failed its check, and can read far too low. For 17 films of silicon nitride, silicon and carbon at room temperature, it gave a median 0.7 of the measured value, and 0.4 to 1.0 for eight in ten. It told them apart no better than one constant does. Hydrogenated silicon came out at a third of the measured value, and a bulk diamond-like carbon at under a tenth. Three carbon films read 0.8 to 1.5 at room temperature, and 0.4 to 0.9 at 100 K.", "numerical_tests": "In tests on ten networks' cells, more k-points moved the value at 300 K by 1% or less, and the Born charges' forces by up to 3%. Twice the atoms raised silicon's by 11%. VASP's force constants, with our own sum, agreed within about 1% in one cell.", "cautions": ["Some of these results are doubtful; see the notes after them."], "at_300_k_w_per_m_k": 0.527, "its_standard_error_over_the_cells": 0.003, "by_cell_at_300_k_w_per_m_k": {"1": 0.531, "2": 0.523, "3": 0.529, "4": 0.514, "5": 0.535, "6": 0.526}, "thermal_diffusivity_at_300_k_mm2_per_s": 0.328, "by_temperature_w_per_m_k": {"100 K": 0.325, "150 K": 0.419, "200 K": 0.473, "250 K": 0.506, "300 K": 0.527, "400 K": 0.55, "500 K": 0.562, "600 K": 0.569}, "notes_on_the_results": {"cautions": ["In cells 1, 3 and 5, halving or doubling the Gaussian changes the value at 100 K by 11 to 12%."]}}, "minimum_thermal_conductivity": {"method": "Cahill and Pohl's formula, for comparison, with the speeds of sound from Voigt's averages of VASP's r²SCAN+rVV10 elastic constants. For those a learned potential proposed how the ions follow a strain.", "known_error": "For 17 films, the value at 300 K was a median 0.75 of the measured one, and 0.55 to 1.5 for eight in ten. It told them apart no better than one constant does.", "longitudinal_and_transverse_speeds_km_per_s": [6.53, 3.82], "at_300_k_w_per_m_k": 0.99, "at_high_temperature_w_per_m_k": 1.2}, "thermodynamics": {"method": "Our harmonic sums over the same r²SCAN+rVV10 modes of our DFT code, at constant volume.", "known_error": "They weren't checked against measurements. They leave out anharmonicity, expansion, the glass transition and the configurational entropy.", "heat_capacity_j_per_g_k": {"100 K": 0.312, "150 K": 0.489, "200 K": 0.629, "250 K": 0.733, "300 K": 0.809, "400 K": 0.909, "500 K": 0.969, "600 K": 1.01}, "vibrational_entropy_at_300_k_j_per_k_and_mole_of_atoms": 17.1, "zero_point_energy_mev_per_atom": 97.0}, "vibrations": {"method": "Our sums over the same harmonic r²SCAN+rVV10 modes and Allen–Feldman diffusivities of our DFT code, with the cells pooled. A participation ratio is 1 where all atoms share a mode's energy equally.", "known_error": "They weren't checked against measurements. In four cells of various glasses, VASP's wavenumbers agreed within about 5 cm⁻¹ (root mean square). So small a cell describes the lowest band poorly, and overstates a localised mode's participation ratio.", "columns": ["per cent of the modes", "their mean diffusivity in mm²/s", "per cent of the conductivity at 300 K", "their mean participation ratio at Γ", "per cent of the infrared intensity at Γ, by the Born charges of cells 3 and 6"], "by_wavenumber_per_cm": {"0 to 200": [25.6, 0.592, 64.8, 0.43, 2.6], "200 to 400": [24.4, 0.298, 27.2, 0.35, 5.2], "400 to 600": [28.3, 0.089, 7.6, 0.23, 8.8], "600 to 800": [10.0, 0.021, 0.4, 0.04, 33.6], "800 to 1000": [3.7, 0.006, 0.0, 0.03, 18.1], "1000 to 1200": [0.6, 0.001, 0.0, 0.01, 2.0], "1400 to 1600": [0.3, 0.01, 0.0, 0.02, 9.0], "1800 to 2000": [0.2, 0.0, 0.0, 0.01, 0.0], "2000 to 2200": [5.4, 0.002, 0.0, 0.01, 9.4], "2200 to 2400": [0.7, 0.001, 0.0, 0.01, 1.4], "3200 to 3400": [0.1, 0.0, 0.0, 0.01, 3.1], "3400 to 3600": [0.6, 0.0, 0.0, 0.01, 1.6], "3600 to 3800": [0.1, 0.0, 0.0, 0.02, 0.1]}}, "run_times": ["r²SCAN+rVV10 relaxation, perturbation theory and Allen–Feldman sums in our DFT code, 4 runs (115 to 121 atoms): 1,613 to 2,066 s each on 16 vCPUs (AMD EPYC).", "r²SCAN+rVV10 relaxation, perturbation theory with a field and Allen–Feldman sums in our DFT code, 2 runs (115 to 120 atoms): 2,117 to 3,119 s each on 16 vCPUs (AMD EPYC)."]}